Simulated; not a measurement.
{"formula": "Mg2PSe", "space_group": "R3m", "property": "Bader charges", "method": {"name": "r²SCAN, with Bader's analysis of the density", "program": "our DFT code", "known_error": "In our tests on over 100 crystals, our DFT code's and VASP's mean charges of an element differed by 0.01 e in the median, and by about 0.3 e at most, in perchlorates, where our DFT code's match a calculation with all the electrons."}, "notes": ["A Bader charge is not an oxidation state: in a salt it's usually smaller, and in an alloy it also counts how the atoms share the space.", "Our own script averages the atoms' charges, and gives any maximum of the density on a bond between two like atoms of a non-metal or metalloid to those atoms."], "structure": {"cell": {"a": 3.98, "c": 34.365}, "sites": [["Mg", "3a", 0, 0, 0], ["Mg", "3a", 0, 0, 0.0933], ["Mg", "3a", 0, 0, 0.2423], ["Mg", "3a", 0, 0, 0.501], ["P", "3a", 0, 0, 0.8], ["P", "3a", 0, 0, 0.8686], ["Se", "3a", 0, 0, 0.3796], ["Se", "3a", 0, 0, 0.6218]], "relaxed_in": "r²SCAN", "starting_structure": "a calculated one from the Alexandria database"}, "values": {"mean_charges_e": {"Mg": 1.67, "P": -1.69, "Se": -1.66}, "mean_basin_volumes_Å3": {"Mg": 6.0, "P": 30.2, "Se": 36.3}}, "ground_state": {"method": "r²SCAN", "program": "our DFT code", "energy_above_hull_meV_per_atom": 93, "magnetic_order": "none"}, "notes_on_the_results": {"notes": ["The remaining notes are on the crystal's structure and ground state.", "At its size, the gap in r²SCAN is typically 20 to 40% too narrow, by our tests, and can be under half the real one."]}, "run_times": {"this_property": ["Our DFT code, r²SCAN single point with Bader charges (8 atoms, 338 k-points): 19 s on 4 vCPUs (AMD EPYC)."]}}